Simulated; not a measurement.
{"formula": "BaAl2O4", "space_group": "P2_12_12_1", "property": "surface energy and band edges", "of": {"face": "(1 0 1)", "terminations": ["O, with 2 Al at 0.27 Å beneath it as cut", "Ba4O4, with O at 1.17 Å beneath it as cut"]}, "method": {"name": "r²SCAN on a slab, with HSE06 for the band edges that are marked so", "program": "dft", "known_error": "In our tests on ten faces, ionisation energies were on average 0.4 eV off in HSE06 and 0.8 in r²SCAN, and up to 1.1 and 1.7 too low (MgO), and seven faces' affinities 0.3 and 0.4 eV off on average, and up to 0.9 and 1.2; the surface energy is untested."}, "notes": ["The band edges are the crystal's own, and leave out the face's states in the gap, which either side may hold.", "The cut breaks 15.2 Ba–O (2.74 to 3.35 Å) and 4.3 Al–O (1.75 to 1.76 Å) bonds per nm², for the two new faces together.", "The slab's two sides differ, so its energy and stress are their means, and any pair of numbers is in the order of the terminations.", "The slab is bare and stoichiometric. A learned potential (PET-OMat) chose its cut and starting positions, from which r²SCAN relaxed it, with its middle held. A reconstruction may have been missed.", "The remaining notes are on the crystal's structure and ground state.", "The gap in r²SCAN is typically 20 to 30% too narrow, by our tests."], "values": {"mean_surface_energy_J_per_m2": 1.33, "ionisation_energy_eV": [6.9, 5.06], "electron_affinity_eV": [2.21, 0.37], "ionisation_energy_hse06_eV": [7.67, 5.81], "electron_affinity_hse06_eV": [1.93, 0.07], "filled_surface_states_above_valence_top_eV": 0.73, "mean_tensile_surface_stress_averaged_over_directions_N_per_m": 0.2, "outer_atoms_move_out_from_slab_middle_A": [{"O": -0.15}, {"O": {"least": -0.16, "greatest": -0.05}, "Ba": {"least": -0.35, "greatest": -0.09}}]}, "structure": {"cell": {"a": 5.226, "b": 8.827, "c": 9.04}, "sites": [["Ba", "4a", 0.0042, 0.004, 0.2523], ["Al", "4a", 0.0122, 0.3086, 0.9183], ["Al", "4a", 0.0154, 0.6993, 0.9166], ["O", "4a", 0.0705, 0.5038, 0.9209], ["O", "4a", 0.1416, 0.7634, 0.7482], ["O", "4a", 0.1826, 0.7734, 0.069], ["O", "4a", 0.1855, 0.775, 0.429]], "relaxed_in": "r²SCAN", "starting_structure": "a guess, made by putting other elements into another crystal's structure, and relaxing or resizing it with learned potentials", "slab": {"atoms": 140, "thickness_A": 22.6, "surface_cell": {"a": 8.83, "b": 10.44, "gamma": 90.0}}}, "ground_state": {"method": "r²SCAN", "program": "dft", "energy_above_hull_meV_per_atom": 0, "magnetic_order": "none"}, "notes_on_the_results": {"notes": ["Another cut of this face gives 1.33 J/m², as the mean of its two sides.", "The remaining notes are on the crystal's structure and ground state.", "The crystal's relaxation began in space group P2_1 with 28 atoms in the primitive cell, and ended within 0.03 Å of the higher symmetry of space group P2_12_12_1."]}, "run_times": {"this_property": ["The learned potential PET-OMat, first guess at the structure, which DFT may not use (28 atoms): 13 s on 4 vCPUs (AMD EPYC).", "The learned potential PET-OMat, screening and relaxations of candidate slabs, 4 runs: from 3.5 min (at most 128 atoms, 1 face) to 15 min (at most 128 atoms, 13 faces) on 16 vCPUs (AMD EPYC), summing to 28 min.", "r²SCAN single point, 20 runs (cell with vacuum): from 14 s (56 atoms, 6 k-points) to 76 s (140 atoms, 6 k-points) on 16 vCPUs, summing to 13 min.", "r²SCAN single point, 3 runs (28 atoms, 36 k-points): 26 to 37 s each on 4 vCPUs (AMD EPYC), summing to 91 s.", "r²SCAN relaxation in a fixed cell, 10 runs (cell with vacuum): from 30 s (56 atoms, 8 k-points, 6 steps) to 2.0 min (140 atoms, 4 k-points, 9 steps) on 16 vCPUs (AMD EPYC), summing to 10 min.", "r²SCAN single point with band energies, 5 runs (cell with vacuum): from 96 s (84 atoms, 12 k-points, bands at 22 k-points) to 3.7 min (140 atoms, 6 k-points, bands at 17 k-points) on 16 vCPUs, summing to 13 min.", "r²SCAN single point with band energies, 2 runs (28 atoms, bands at 1 k-point): 16 s (12 k-points) and 19 s (16 k-points) on 4 vCPUs (AMD EPYC).", "HSE06 single point with band energies (28 atoms, 12 k-points, bands at 2 k-points): 23 s on 16 vCPUs (AMD EPYC).", "HSE06 single point, 5 runs (cell with vacuum): from 70 s (56 atoms, 6 k-points) to 99 s (84 atoms, 4 k-points) on 16 vCPUs (AMD EPYC), summing to 6.8 min.", "Together these used 19 vCPU-hours.", "These runs were for 5 cuts of its faces together."]}}